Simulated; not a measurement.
{"formula": "Sc5InGa3", "space_group": "P6_3/mcm", "property": "magnetic ordering temperature, exchange couplings and magnons", "method": {"name": "r²SCAN linear response, with a classical Monte Carlo", "program": "The DFT code and UppASD 6.0.2"}, "notes": ["The spins are turned slightly, with all the electrons free to relax, and the energy is mapped on E = −Σ J e·e over pairs of unit vectors, so a positive J favours parallel spins.", "The model leaves out anisotropy, which can hold a collinear order against a small gain.", "The Curie–Weiss temperature is much rougher than an ordering temperature, and can have the wrong sign where couplings compete.", "A coupling's neighbours are the number of such pairs that an atom of its first site has, on average.", "An element's sites are numbered as they come in the structure."], "caution": "Some of these results are doubtful; see the notes after them.", "values": {"curie_temperature_K": null, "mean_field_temperature_K": null, "curie_weiss_temperature_K": 45, "model_keeps_the_order": false, "magnon_bandwidth_meV": null, "mean_spins_with_what_they_induce_μB": {"Sc1": 0.43}, "chief_couplings": [{"pair": "Sc1–Sc1", "distance_Å": 3.03, "neighbours": 2, "J_meV": 3.24}, {"pair": "Sc1–Sc1", "distance_Å": 4.83, "neighbours": 3, "J_meV": 1.92}, {"pair": "Sc1–Sc1", "distance_Å": 5.7, "neighbours": 6, "J_meV": 0.34}, {"pair": "Sc1–Sc1", "distance_Å": 6.06, "neighbours": 2, "J_meV": -0.23}, {"pair": "Sc1–Sc1", "distance_Å": 7.75, "neighbours": 6, "J_meV": -0.16}, {"pair": "Sc1–Sc1", "distance_Å": 9.09, "neighbours": 2, "J_meV": 0.54}, {"pair": "Sc1–Sc1", "distance_Å": 9.67, "neighbours": 3, "J_meV": -0.21}]}, "structure": {"cell": {"a": 8.37, "c": 6.059}, "sites": [["Sc", "4d", "1/3", "2/3", 0], ["Sc", "6g", 0.3015, 0, 0.25], ["In", "2b", 0, 0, 0], ["Ga", "6g", 0.6318, 0, 0.25]], "relaxed_in": "r²SCAN", "starting_structure": "a calculated one from the Alexandria database"}, "ground_state": {"method": "r²SCAN", "program": "dft", "energy_above_hull_meV_per_atom": 74, "magnetic_order": "ferromagnetic", "kind_of_order_is_decided_in_this_method": false}, "notes_on_the_results": {"notes": ["No d or f shell in it has a moment of over 0.25 μB, so the model takes the atoms with the largest moments for its spins. Such moments needn't act as rigid spins, so its temperatures may be far off.", "In this calculation it is a metal. The moment on Sc2 (0.12 μB) counts as induced, and not as a spin. Induced moments are by Hirshfeld's partitioning.", "All of one atom's couplings add up to: Sc1 +11.6 meV. The model fades them out between 12 and 24 Å, and each sum is of the faded ones, though the chief couplings are given whole.", "Cooled in UppASD, the model ends in a spiral with a period of about 29 Å, 0.27 meV per spin below this order. That gain is 4.4% of the cooled state's energy. In that state the Sc1–Sc1 pairs at 4.83 Å that are parallel in this order have a mean cosine of +0.74, and the Sc1–Sc1 pairs at 10.33 Å that are parallel in this order have a mean cosine of +0.33.", "In a classical Monte Carlo (UppASD) the cooled state orders at 22 K, against 47 K in mean field. Since that state isn't the collinear order that was calculated, neither of its temperatures is given as a value. Couplings from small turns may not hold so far from the calculated order, so they suggest only that turning some spins would lower it. Moments this small change their size as they turn, which the model leaves out, so the temperatures may be wrong by a factor of two or more.", "The response is on a k-mesh of 288 points, with a smearing of 0.1 eV.", "A metal's distant couplings converge slowly. In our test on 142 metals of up to 16 atoms, by the force theorem, a k-mesh 1.5 times as fine, with the couplings faded out by 36 Å, changed the mean-field temperature by a median 1%. It changed those stiffnesses and magnon speeds that we would give as values by a median 3%, and one in ten by over 14%, and it reversed the order's stability against small turns in 9 of the metals.", "The remaining notes are on the crystal's structure and ground state.", "The magnetic order is undecided, since the lowest states are too close to rank with confidence. DFT often gives a metal weak moments that the real one lacks, so this one's may not be real."]}, "run_times": {"this_property": ["r²SCAN single point (18 atoms, 80 k-points, spin-polarised, light settings): 41 s on 4 vCPUs (Intel Xeon).", "r²SCAN single point with exchange couplings (18 atoms, 288 k-points, spin-polarised): 22 min on 16 vCPUs (Intel Xeon).", "UppASD, classical Heisenberg Monte Carlo temperature scan with the model's ground state (4 spins and 1,270 couplings per cell, supercells of some thousands of spins): 7.8 min on 2 vCPUs (AMD EPYC).", "Together these used 6.3 vCPU-hours."]}}